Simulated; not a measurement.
{"formula": "Hg4Se3S", "space_group": "Pmn2_1", "property": "orbital make-up of the electronic states", "method": {"name": "r²SCAN+rVV10, with Löwdin's projections of the states", "program": "our DFT code", "known_error": "In our tests on 61 crystals, our DFT code and VASP agreed within 0.05 eV on a centre and 1 point on a share nine times in ten, but another choice of orbitals often changes a share by 10 to 60% of itself, and typically moves a centre by 0.1 eV, or by 0.3 for an early metal's d and 0.7 for a metal's p."}, "notes": ["Our DFT code projects the states on free atoms' orbitals, made orthogonal by Löwdin's method, and our own script averages over energy, so counts and shares are approximate.", "A shell's centre is the mean energy of the middle 80% of its filled states, over all its element's atoms, and its marks are the means around their 10% and 90% points. Its count includes its share of the bonds, so a formally empty shell has one too.", "Energies are from the Fermi level, and states are counted down to −17 eV. A shell may have gaps between its marks, so its centre is a mean and needn't be a level. Weight in a distant band can pull a mark far out, and the centre too.", "Densities of states are of both spins, and are converged to about 5%, except beside narrow peaks and in dips. Those at the Fermi level are averaged over about 0.1 eV, so beside a steep edge they take in its tail.", "The rest of the states lies in shells that aren't named, such as most elements' outer s, or in no orbital, as between the atoms. Most metals' empty p shells aren't projected on, so their neighbours' counts and shares take in part of that weight.", "These states are calculated without spin–orbit coupling, which would split Hg 5d and Se 4p."], "caution": "The crystal's structure or ground state is in some doubt; see the notes after the results.", "values": {"filled_shells": {"Hg 5d": {"electrons_per_atom": 10.0, "centre_eV": -6.65, "lower_mark_eV": -7.1, "upper_mark_eV": -5.2}, "Se 4p": {"electrons_per_atom": 5.0, "centre_eV": -2.56, "lower_mark_eV": -6.4, "upper_mark_eV": -0.8}, "S 3p": {"electrons_per_atom": 5.0, "centre_eV": -2.99, "lower_mark_eV": -6.9, "upper_mark_eV": -1.0}}, "states_at_the_fermi_level_per_eV_per_atom": 0.005, "mean_states_per_eV_per_atom_in_ranges_from_the_fermi_level": {"−1.5 to 0 eV": 0.63, "−0.3 to 0 eV": 0.13, "0 to 0.3 eV": 0.001, "0 to 1.5 eV": 0.025}, "shares_at_the_fermi_level_percent": {"Se 4p": 66, "S 3p": 19, "Hg 5d": 13, "the rest": 2}, "states_at_the_fermi_level_per_eV_per_atom_of_its_element": {"Hg 5d": 0.001, "Se 4p": 0.009, "S 3p": 0.008}}, "structure": {"cell": {"a": 8.591, "b": 7.447, "c": 7.035}, "sites": [["Hg", "2a", 0, 0.1547, 0], ["Hg", "2a", 0, 0.8276, 0.4856], ["Hg", "4b", 0.244, 0.671, 0.0025], ["Se", "2a", 0, 0.1619, 0.6215], ["Se", "4b", 0.2486, 0.333, 0.1232], ["S", "2a", 0, 0.8319, 0.1219]], "relaxed_in": "r²SCAN+rVV10", "starting_structure": "a calculated one from the Alexandria database"}, "ground_state": {"method": "r²SCAN+rVV10", "program": "our DFT code", "energy_above_hull_meV_per_atom": 34, "magnetic_order": "none"}, "notes_on_the_results": {"notes": ["Within 1.5 eV of the Fermi level the density of states, per eV and atom and averaged over about 0.1 eV, is highest (1.23) at −1.35 eV. It stays above half of that from −2.53 to −0.78 eV, which reaches beyond those 1.5 eV. Unaveraged, it is under 0.002, as in a gap or a very light band, from about −0.02 to +0.23 eV.", "The remaining notes are on the crystal's structure and ground state.", "The ground state's bands, in r²SCAN+rVV10, touch or overlap only slightly, and that functional can close a real gap."]}, "run_times": {"this_property": ["Our DFT code, r²SCAN+rVV10 single point with density of states (16 atoms, 100 k-points, 720-point k-mesh for the density of states): 77 s on 16 vCPUs (AMD EPYC)."]}}